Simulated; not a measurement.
{"formula": "Na2BaCuF8", "space_group": "P-1", "property": "magnetic ground state among collinear orders", "method": {"name": "r²SCAN", "program": "dft", "known_error": "On insulators without a U in our tests, it told rightly whether a magnet has a net moment or is an antiferromagnet in 124 of 135, missed measured ordered moments by 0.4 μB on average, and gave an order to 9 of 22 that really have none. Its competing phases and elements may have used any of our builds. Put on one zero, their energies agreed within 0.13 meV per atom in nine of ten, but about one magnetic run in fifty ended in another state."}, "notes": ["The moments are spins alone, and a site's is that within a sphere whose radius is about 0.4 of its atom's shortest bond.", "A label such as F1 counts that element's sites, in the structure's order."], "caution": "Some of these results are doubtful; see the notes after them.", "structure": {"cell": {"a": 4.562, "b": 5.36, "c": 6.716, "alpha": 88.35, "beta": 72.64, "gamma": 83}, "sites": [["Na", "2i", 0.324, 0.5326, 0.3289], ["Ba", "1a", 0, 0, 0], ["Cu", "1f", 0.5, 0, 0.5], ["F", "2i", 0.1731, 0.2535, 0.6151], ["F", "2i", 0.2838, 0.492, 0.0041], ["F", "2i", 0.2617, 0.7471, 0.6303], ["F", "2i", 0.3964, 0.9765, 0.245]], "relaxed_in": "r²SCAN", "starting_structure": "a calculated one from the Alexandria database"}, "values": {"magnetic_order": "antiferromagnetic", "kind_of_order_is_decided_in_this_method": true, "net_moment_μB_per_formula_unit": 0.0, "site_moments_μB": {"Cu": [1.2, -1.2], "F1": [0.13, -0.13], "F2": [0.46, -0.46], "F3": [0.13, -0.13], "F4": [0.12, -0.12]}, "list_of_orders": [{"order": "the ground state's order (spins opposed in all of the Cu–Cu pairs at 4.56 Å, all at 5.36 Å and all at 6.72 Å)", "energy_meV_per_magnetic_atom": -36}, {"order": "spins opposed in all of the Cu–Cu pairs at 4.56 Å, all at 5.36 Å and none at 6.72 Å", "energy_meV_per_magnetic_atom": -36}, {"order": "the same order of the metal spins, with other directions of the spins on F (a net 0.0 μB per formula unit)", "energy_meV_per_magnetic_atom": -36}, {"order": "spins opposed in all of the Cu–Cu pairs at 4.56 Å, none at 5.36 Å and all at 6.72 Å", "energy_meV_per_magnetic_atom": -33}, {"order": "parallel spins, with other directions of the spins on F (a net 2.0 μB per formula unit)", "energy_meV_per_magnetic_atom": -33}, {"order": "parallel spins (a net 3.0 μB per formula unit)", "energy_meV_per_magnetic_atom": 0}]}, "ground_state": {"method": "r²SCAN", "program": "dft", "energy_above_hull_meV_per_atom": 17}, "notes_on_the_results": {"notes": ["By their coarse meshes of k-points, the list's energies can be several meV off.", "Spins are opposed in all of the Cu–Cu pairs at 4.56 Å and in all at 5.36 Å. The spins form alternating (111) layers, 3.5 Å apart.", "This is the lowest state found from 31 collinear starts. The list's distances and energies, per Cu, are from rougher runs with fewer k-points, on one structure close to the final one. With the two compared states relaxed and with the full k-points, this state lies 33 meV per Cu below parallel spins. In the list, each spin on F was started as it lies to its nearest metal spin in this state, unless it has other directions. With the full k-points, but no atom moved, the lowest start with other directions of those spins lies within 0.1 meV per Cu of this state. In the list, the lowest state with parallel spins has a net 2.0 μB per formula unit, and the compared run has 3.0, so much of the final difference may be a coupling of the spins on F, and not of the metal spins. The list leaves out further states, from −3.9 up.", "By our own fit to the orders' energies, the couplings compete. So a non-collinear order, which this search leaves out, may be lower.", "Without a U, the gap in r²SCAN of a compound with moments on an open d shell can be several times too narrow."]}}